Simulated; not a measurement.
{"material": "amorphous HfSiO₄", "defect": "S in place of O", "method": "These results are calculated by density functional theory, in the hybrid HSE06 unless a key names another functional. The film is modelled by 6 periodic cells, with no surface, which were chosen from 8 for a low energy, a wide gap and few dangling bonds. First the learned potential PET-MAD-S 1.6 quenched them from the melt at about 70 K/ps, with springs to keep hot anions from pairing. r²SCAN then aged each by keeping whichever of over 100 local disturbances lowered it, and r²SCAN+rVV10 relaxed it to zero stress. Plain r²SCAN then relaxed its atoms once more. Each site is a random O atom of a cell. The film only relaxes about the defect, and isn't melted or annealed with it, so an impurity that was there during growth may be bonded otherwise. Our plane-wave PAW DFT code relaxed each charge at fixed volume and spin, first in r²SCAN (500 eV) from distorted starts and from the neighbouring charges' structures, and then in HSE06 (450 eV) from the best of those, at Γ. Spin–orbit coupling and zero-point motion are left out. Charged cells have Kumagai and Oba's correction, and vertical levels that of Gake et al., both in our own code, with the film's dielectric constants from perturbation theory in r²SCAN, at Γ in one to three of its cells.", "known_error": "In our tests, mostly on vacancies, H and main-group guests in oxides and nitrides, a site's thermodynamic level in HSE06 moved by 0.05 eV in VASP at the same structures (root mean square), by 0.2 in a cell four times as large, and by 0.2 with 60% more starts, which moved a mean of six sites by 0.1. Most hardly moved, and a few by 1 eV or more. Those starts moved HSE06's vertical levels by 0.4 eV, and formation energies in both HSE06 and r²SCAN by 0.2, apart from two sites in Si₃N₄. Where we compared them, HSE06's gaps of such cells lay from about 1.5 eV under measured ones (SiO₂ and AlN) to about 1 over (Nb₂O₅), so whether a level near an edge is in a real film's gap isn't settled.", "check_against_measurements": "In HSE06, eleven vertical levels in amorphous oxides were 0.9 eV from measured absorption, photoemission and detrapping energies (root mean square), which misses our bar of 0.6, though an absorption also has the attraction that these leave out. The error in a change was 1.2 eV, against 2.1 for predicting none. HSE06's thermodynamic levels in two silicate glasses failed against redox potentials in melts: under 80% of pairs were in order, and changes were worse than predicting none. A melt compensates each charge and these cells don't, and the errors follow the defect's charge, by about 1 eV for each unit.", "definitions": "A level is the Fermi level at which two relaxed charges are equal in energy, whatever barrier lies between them. A vertical level keeps the atoms of its first charge, and has no attraction between electron and hole. Each method's edges are its own highest filled and lowest empty levels of the same cell with nothing added. They can be tail states, and they and the film's own traps can lie on the miscoordinated atoms that a fast quench leaves. U is the level at which a charge gains an electron less that at which it loses one. It is given only at sites where every carrier is on or beside the defect, so its mean needn't be the difference of the mean levels. A carrier counts as spread if under about half of it lies in a sphere of 15 atoms' volume. So small a cell can't hold a shallow, hydrogen-like state. A state with no unpaired electron is spin-restricted. Each method has its own state of each charge, which is the lowest that it found, except that one with a spread carrier has to be 0.7 eV lower to count, and one with a carrier trapped elsewhere 0.5 eV. Charges that weren't tried can be lower, as the film itself can trap further carriers. A bond is any contact within 0.45 Å of the covalent radii's sum that no third atom bridges at over 80°. Formation energies have the Fermi level at the method's own valence edge, and exchange atoms with orthorhombic S₈ and O₂ molecules. They leave out what the glass itself gained, where undoing the defect shows a gain. An atom's spin or share is that in its Voronoi cell.", "charges_tried": ["+2", "+1", "0", "−1"], "site": "4 of 6", "place_angstrom": [3.67, 6.99, 6.59], "bonds_of_the_O_that_was_there_in_r2scan": "Si at 1.58, Hf at 2.00 Å", "the_host_cells_atoms_by_number_of_bonds_in_r2scan": {"Hf": {"5": 4, "6": 9, "7": 5}, "O": {"2": 37, "3": 33, "4": 2}, "Si": {"4": 18}}, "structure_before_relaxing_made_from_the_r2scan_host": {"lattice_angstrom": [[11.671, 0.136, -0.065], [0.136, 11.793, 0.113], [-0.066, 0.114, 11.023]], "positions_angstrom": {"Hf1": [11.41, 11.2, 8.56], "Hf2": [4.65, 9.94, 5.41], "Hf3": [6.62, 8.73, 2.95], "Hf4": [5.67, 0.86, 3.98], "Hf5": [9.27, 8.8, 1.05], "Hf6": [10.23, 3.2, 1.16], "Hf7": [3.83, 8.27, 1.97], "Hf8": [5.29, 6.45, 5.55], "Hf9": [5.61, 5.52, 9.22], "Hf10": [6.31, 8.98, 8.08], "Hf11": [10.28, 2.3, 8.36], "Hf12": [6.39, 11.01, 0.47], "Hf13": [8.24, 10.66, 5.15], "Hf14": [5.71, 2.35, 0.66], "Hf15": [7.97, 11.83, 8.65], "Hf16": [9.15, 7.39, 5.7], "Hf17": [7.79, 4.68, 6.71], "Hf18": [9.25, 2.15, 4.93], "O19": [7.54, 10.64, 6.95], "O20": [0.67, 1.09, 8.43], "O21": [11.48, 3.58, 7.49], "O22": [1.17, 6.86, 9.68], "O23": [1.81, 2.32, 6.34], "O24": [0.93, 4.69, 5.54], "O25": [10.71, 7.82, 8.32], "O26": [3.38, 10.98, 4.02], "O27": [9.76, 3.53, 10.1], "O28": [8.96, 8.13, 10.3], "O29": [9.8, 1.26, 1.34], "O30": [9.29, 5.88, 3.7], "O31": [0.27, 10.84, 6.74], "O32": [4.72, 10.29, 7.57], "O33": [9.98, 5.2, 1.3], "O34": [6.14, 0.87, 2.03], "O35": [3.28, 0.73, 7.89], "O36": [2.2, 9.01, 2.75], "O37": [5.1, 0.8, 10.74], "O38": [0.75, 9.47, 9.25], "O39": [7.55, 3.04, 0.27], "O40": [1.28, 7.79, 7.23], "O41": [2.63, 3.85, 2.88], "O42": [7.49, 4.55, 8.91], "O43": [5.82, 8.44, 6.19], "O44": [0.48, 3.04, 1.47], "O45": [7.77, 3.82, 4.8], "O46": [8.24, 8.19, 7.69], "O47": [6.71, 10.28, 9.63], "O48": [8.19, 11.91, 10.83], "O49": [2.85, 3.02, 0.34], "O50": [10.01, 11.86, 4.85], "O51": [3.21, 7.4, 0.32], "O52": [4.95, 3.49, 9.88], "O53": [6.02, 0.78, 8.04], "O54": [11.15, 2.63, 5.03], "O55": [9.58, 10.19, 8.83], "O56": [1.72, 5.28, 0.78], "O57": [2.62, 9.2, 5.48], "O58": [9.0, 2.96, 6.75], "O59": [11.02, 7.04, 5.2], "O60": [4.76, 8.36, 3.94], "O61": [8.16, 2.05, 8.95], "O62": [5.77, 5.23, 7.15], "O63": [3.35, 5.34, 9.81], "O64": [4.64, 2.51, 4.15], "O65": [10.49, 0.72, 9.95], "O66": [5.55, 7.44, 8.97], "O67": [5.17, 9.63, 1.46], "O68": [9.67, 0.57, 7.51], "O69": [6.45, 5.68, 0.0], "O70": [5.45, 6.95, 2.13], "O71": [7.2, 4.95, 2.42], "O72": [1.85, 6.92, 4.72], "O73": [10.32, 10.45, 0.78], "O74": [4.59, 5.15, 4.21], "O75": [0.56, 10.4, 4.23], "O76": [7.75, 9.99, 1.79], "O77": [9.26, 3.27, 3.03], "O78": [0.17, 5.55, 3.18], "O79": [9.28, 5.81, 6.89], "O80": [6.27, 10.54, 4.17], "O81": [7.31, 6.32, 5.37], "O82": [7.77, 7.42, 1.72], "O83": [2.49, 3.04, 8.75], "O84": [10.49, 7.73, 2.14], "O85": [10.0, 9.55, 5.61], "O86": [8.04, 8.71, 4.37], "O87": [7.51, 0.94, 4.7], "O88": [4.97, 3.69, 1.9], "O89": [4.8, 0.22, 5.76], "Si90": [9.37, 8.56, 8.81], "Si91": [6.72, 6.18, 1.47], "Si92": [3.33, 3.66, 9.94], "Si93": [0.61, 7.98, 8.66], "Si94": [10.43, 6.18, 2.49], "Si95": [9.82, 11.92, 0.34], "Si96": [11.12, 10.73, 5.34], "Si97": [4.7, 0.16, 7.4], "Si98": [4.22, 3.85, 3.33], "Si99": [2.11, 9.98, 4.02], "Si100": [0.49, 3.26, 6.1], "Si101": [2.05, 1.76, 7.84], "Si102": [0.53, 5.99, 4.7], "Si103": [2.3, 6.34, 10.68], "Si104": [8.12, 3.38, 9.85], "Si105": [1.89, 3.8, 1.45], "Si106": [8.33, 4.56, 3.47], "Si107": [2.34, 7.66, 6.06], "S108": [3.67, 6.99, 6.59]}}, "gap_in_hse06_ev": 5.93, "gap_in_r2scan_ev": 4.77, "levels": [{"charges": "+2/+1", "above_valence_edge_in_hse06_ev": 2.29, "below_conduction_edge_in_hse06_ev": 3.65, "above_valence_edge_in_r2scan_ev": 1.15}, {"charges": "+1/0", "above_valence_edge_in_hse06_ev": 1.35, "below_conduction_edge_in_hse06_ev": 4.58, "above_valence_edge_in_r2scan_ev": 0.71}, {"charges": "0/−1", "above_valence_edge_in_hse06_ev": 5.45, "below_conduction_edge_in_hse06_ev": 0.49, "above_valence_edge_in_r2scan_ev": 4.57}, {"charges": "+2/0", "above_valence_edge_in_hse06_ev": 1.82, "below_conduction_edge_in_hse06_ev": 4.11, "above_valence_edge_in_r2scan_ev": 0.93}], "vertical_levels": [{"from_charge": "+2", "to_charge": "+1", "above_valence_edge_in_hse06_ev": 5.37, "below_conduction_edge_in_hse06_ev": 0.57}, {"from_charge": "+1", "to_charge": "0", "above_valence_edge_in_hse06_ev": 2.68, "below_conduction_edge_in_hse06_ev": 3.25}, {"from_charge": "0", "to_charge": "+1", "above_valence_edge_in_hse06_ev": 0.26, "below_conduction_edge_in_hse06_ev": 5.67}, {"from_charge": "−1", "to_charge": "0", "above_valence_edge_in_hse06_ev": 3.29, "below_conduction_edge_in_hse06_ev": 2.64}], "u_by_charge_in_hse06_ev": {"+1": -0.93, "0": 4.09}, "states_in_hse06": [{"charge": "+2", "unpaired_electrons": 0, "carriers": "on or beside the defect", "lowest_of_the_charges_tried_at_fermi_levels": "below 1.82 eV", "formation_energy_in_r2scan_ev": 2.05, "correction_included_in_hse06_ev": 0.79, "bonds_of_the_added_S": "O at 1.68, Si at 2.14, Hf at 2.66 Å", "new_bonds_between_anions": ["O72–S108 at 1.67 Å"], "other_minima": [{"uncorrected_energy_over_this_in_hse06_ev": 0.14, "unpaired_electrons": 0}], "unpaired_electrons_tried_in_either_method": [0, 2], "starts": {"HSE06": 2, "r²SCAN": 18}, "largest_force_ev_per_angstrom": 0.024, "relaxed_positions_of_atoms_that_moved_over_0.15_angstrom": {"Hf6": [10.41, 3.23, 1.19], "Hf8": [5.46, 6.45, 5.47], "Hf17": [7.94, 4.71, 6.73], "O22": [0.97, 6.89, 10.04], "O24": [0.42, 4.44, 5.23], "O26": [3.21, 10.7, 4.05], "O30": [9.55, 5.99, 3.8], "O31": [0.2, 10.59, 6.78], "O33": [10.17, 5.24, 1.39], "O36": [2.13, 8.65, 2.8], "O38": [0.54, 9.56, 9.65], "O40": [1.66, 8.08, 7.86], "O41": [2.79, 3.75, 2.92], "O43": [5.46, 8.28, 6.35], "O44": [0.66, 2.94, 1.48], "O45": [7.95, 3.9, 4.8], "O49": [3.09, 3.0, 0.36], "O50": [9.97, 11.72, 4.88], "O52": [4.95, 3.59, 9.77], "O54": [11.17, 2.19, 5.25], "O56": [1.85, 5.18, 0.88], "O57": [2.45, 8.88, 5.47], "O59": [12.11, 7.24, 5.49], "O62": [5.91, 5.33, 7.15], "O71": [7.47, 5.03, 2.44], "O72": [2.51, 5.9, 4.63], "O74": [4.87, 5.08, 4.2], "O75": [0.47, 10.19, 4.21], "O77": [9.52, 3.33, 3.12], "O78": [0.39, 5.95, 3.11], "O79": [9.49, 5.83, 6.73], "O85": [9.98, 9.37, 5.54], "O88": [5.16, 3.69, 1.95], "Si93": [0.56, 8.09, 9.05], "Si94": [10.57, 6.34, 2.47], "Si98": [4.39, 3.8, 3.35], "Si99": [1.98, 9.68, 4.01], "Si100": [0.41, 3.11, 6.12], "Si102": [0.87, 5.8, 4.6], "Si105": [2.08, 3.7, 1.48], "Si106": [8.59, 4.64, 3.5], "Si107": [1.76, 7.69, 6.34], "S108": [2.97, 5.92, 6.24]}}, {"charge": "+1", "unpaired_electrons": 1, "carriers": "on or beside the defect", "formation_energy_in_r2scan_ev": 3.2, "correction_included_in_hse06_ev": 0.24, "bonds_of_the_added_S": "Si at 2.15, Hf at 2.70 Å", "atoms_with_most_spin": [{"atom": "S108", "spin": 0.83}], "unpaired_electrons_tried_in_either_method": [1], "starts": {"HSE06": 1, "r²SCAN": 21}, "largest_force_ev_per_angstrom": 0.015, "relaxed_positions_of_atoms_that_moved_over_0.15_angstrom": {"Hf3": [6.41, 8.78, 2.82], "Hf5": [9.3, 8.94, 1.33], "Hf7": [3.52, 7.68, 2.37], "Hf8": [5.41, 6.47, 5.42], "Hf10": [6.14, 8.93, 8.24], "Hf11": [10.42, 2.46, 8.35], "Hf16": [9.22, 7.42, 4.96], "Hf17": [8.02, 5.02, 6.74], "Hf18": [9.26, 2.03, 5.38], "O21": [11.71, 3.69, 7.39], "O22": [1.21, 6.98, 9.76], "O24": [1.26, 4.51, 5.18], "O25": [10.63, 7.9, 8.57], "O26": [3.24, 10.91, 4.2], "O28": [9.08, 8.39, 10.57], "O29": [9.81, 1.32, 1.2], "O30": [9.47, 5.67, 3.78], "O31": [0.14, 10.73, 6.69], "O38": [0.6, 9.63, 9.48], "O40": [1.22, 8.19, 7.47], "O42": [7.63, 4.68, 8.9], "O43": [5.47, 8.29, 6.4], "O45": [7.92, 3.82, 4.97], "O46": [7.98, 8.12, 8.2], "O51": [3.22, 7.21, 0.5], "O55": [9.5, 10.28, 8.74], "O56": [1.63, 5.13, 0.64], "O57": [2.43, 8.92, 5.33], "O58": [9.18, 3.35, 6.96], "O59": [12.26, 7.13, 5.06], "O62": [6.0, 5.49, 7.16], "O65": [10.38, 0.72, 9.8], "O66": [5.26, 7.44, 9.12], "O68": [9.65, 0.89, 7.23], "O72": [2.54, 6.42, 3.54], "O74": [4.68, 5.01, 4.25], "O78": [0.22, 5.46, 2.97], "O79": [9.46, 6.32, 6.53], "O81": [7.37, 6.39, 5.12], "O84": [10.31, 7.72, 2.68], "O85": [10.01, 9.36, 5.38], "O86": [7.86, 8.78, 4.34], "Si90": [9.27, 8.66, 9.0], "Si93": [0.5, 8.13, 8.91], "Si100": [0.61, 3.23, 5.98], "Si102": [1.22, 5.76, 4.17], "Si105": [1.89, 3.68, 1.35], "Si106": [8.38, 4.41, 3.54], "Si107": [1.71, 7.66, 6.08], "S108": [3.06, 6.11, 6.69]}}, {"charge": "0", "unpaired_electrons": 0, "lowest_of_the_charges_tried_at_fermi_levels": "above 1.82 eV and below 5.45 eV", "formation_energy_in_r2scan_ev": 3.9, "bonds_of_the_added_S": "Si at 2.03, Hf at 2.50 Å", "unpaired_electrons_tried_in_either_method": [0], "starts": {"HSE06": 1, "r²SCAN": 15}, "largest_force_ev_per_angstrom": 0.043, "relaxed_positions_of_atoms_that_moved_over_0.15_angstrom": {"O22": [1.28, 6.86, 9.57], "O25": [10.66, 7.75, 8.53], "O28": [8.78, 8.19, 10.3], "O40": [0.99, 8.02, 7.15], "O43": [5.65, 8.37, 6.25], "O66": [5.7, 7.46, 9.04], "Si107": [2.16, 7.68, 6.12], "S108": [3.41, 6.44, 7.13]}}, {"charge": "−1", "unpaired_electrons": 1, "carriers": "on or beside the defect", "lowest_of_the_charges_tried_at_fermi_levels": "above 5.45 eV", "formation_energy_in_r2scan_ev": 8.47, "correction_included_in_hse06_ev": 0.07, "bonds_of_the_added_S": "Si at 2.18, Hf at 2.48, Hf at 2.91 Å", "atoms_with_most_spin": [{"atom": "Si107", "spin": 0.3, "from_the_added_atom_angstrom": 2.2, "bonds": "O at 1.62, O at 1.63, O at 1.76, S at 2.18 Å"}, {"atom": "Hf8", "spin": 0.18, "from_the_added_atom_angstrom": 2.5, "bonds": "O at 2.00, O at 2.10, O at 2.10, O at 2.12, S at 2.48, O at 2.66 Å"}, {"atom": "S108", "spin": 0.17}], "other_minima": [{"uncorrected_energy_over_this_in_hse06_ev": -0.24, "unpaired_electrons": 1, "carriers": "some trapped elsewhere in the film"}], "unpaired_electrons_tried_in_either_method": [1], "starts": {"HSE06": 2, "r²SCAN": 14}, "largest_force_ev_per_angstrom": 0.028, "relaxed_positions_of_atoms_that_moved_over_0.15_angstrom": {"O40": [1.46, 8.03, 7.28], "O62": [5.96, 5.18, 7.14], "O63": [3.33, 5.3, 10.01], "Si107": [2.53, 7.61, 6.14], "S108": [3.4, 5.9, 7.18]}}]}